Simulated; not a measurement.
{"material": "amorphous SiO₂/largely crystalline HfO₂ with an oxide layer of 75% Al and 25% Sr", "family": "dipole layers between amorphous silica and largely crystalline hafnia", "design": {"dopant": "Al", "codopant": "Sr", "share": 25}, "added_cations_1e14_per_cm2": {"Al": 5.44, "Sr": 1.81}, "method": "Learned potentials made this structure. NEP89 quenched the two films, and PET-MAD relaxed them, and then, with every mass set to 25 u, melted the middle of the stack at 5000 K, held it at 3200 K for 4.5 ps, cooled it to 1400 K in 9 ps and then to 100 K, and relaxed it. r²SCAN at 500 eV (PAW, Γ point, dipole correction) then relaxed it for up to 12 steps, towards 0.12 eV/Å. Atoms tagged 0 stayed where the potentials put them, and those tagged 2 moved as one body. The undoped stacks' and crystalline oxides' values were calculated beforehand in the DFT code, with the same PAW files. A threshold shift is the vacuum step of a blank, which is the same stack with a layer of HfO₂, less this stack's.", "check_against_measurements": "This method missed its check: for six elements, differences between mean shifts were 0.32 V off, where 0.25 was allowed and predicting no change gives 0.44. That supports a large change's direction, and not its size. The other quantities are unchecked. Measured with Al alone, in other stacks: +40 mV for each 10¹⁴/cm² (Suarez-Segovia et al., IEEE Electron Device Letters), and +0.12 V for 0.56 nm of its oxide (Zheng et al., IEEE Transactions on Electron Devices, 2022). Measured with Sr alone, in other stacks: the most negative of five caps of unknown dose (Kirsch et al., Applied Physics Letters, 2008), whose shifts were 0.25 to 0.6 V in size (Sivasubramani et al., VLSI Symposium 2007).", "limits": "There is no silicon channel, gate metal or fixed charge, and the layer was put at the interface by hand. The potentials have no explicit long-range electrostatics. PET-MAD's energies favour large dipoles more than r²SCAN's do, so it probably exaggerates differences between layers. The slab's free faces can set its gap. The melt's height is fixed by an assumed volume for each oxide, which the added thickness mostly repeats.", "note": "This is one small glass. Its step scatters from glass to glass by 0.6 to 1.2 V, depending on the layer, so only the mean of many is a prediction. A state's shares are as the DFT code divides it among the atoms, and another division would give other shares.", "zero_of_the_shifts": "The blank only adds HfO₂ to HfO₂, which should shift nothing, yet its vacuum step lies 0.26 ± 0.05 V from that of the stack with no layer, for an unknown cause. So the zero of these shifts is unsure by about that much, and those from the blank were mostly more negative than the measured ones. This layer's mean shift is negative from the blank and positive from the stack with no layer, so the calculation doesn't show which way it moves a threshold.", "threshold_shift_of_all_cells_V": {"mean": -0.218, "standard_error": 0.081, "cells": 128, "mean_from_the_stack_with_no_layer": 0.046}, "r2SCAN": {"vacuum_step_hafnia_less_silica_eV": -1.601, "slab_gap_eV": 3.638, "highest_filled_state_shares": {"O": 0.94, "Si": 0.0, "Hf": 0.02, "Al": 0.04, "Sr": 0.0}, "lowest_empty_state_shares": {"O": 0.38, "Si": 0.0, "Hf": 0.56, "Al": 0.01, "Sr": 0.05}, "threshold_shift_V": -0.018, "largest_force_left_eV_per_angstrom": 0.325, "dopants": {"Al": {"effective_coordination_number": 4.12, "oxygen_bond_angstrom": 1.785, "share_of_its_oxygens_on_Si": 0.5, "share_of_its_oxygens_on_Hf": 0.45}, "Sr": {"effective_coordination_number": 5.85, "oxygen_bond_angstrom": 2.51, "share_of_its_oxygens_on_Si": 0.25, "share_of_its_oxygens_on_Hf": 0.67}}, "Si_O_Si_bridges": 42, "oxygens_on_one_Si": 12, "O_O_bonds": 0}, "structure_from_the_learned_potentials": {"cell_angstrom": [10.5, 10.5, 29.0], "elements": "O O O O O O Si Si O Si Si O Si Si O O O Si O O O O O Si O Si O O O O O O Si O O Si Si Si O Si O O O O Si O O O Si O O Si Si Si O Si O O O Si O Si O O O Si O O O Si O O O Hf O Hf O O Hf O O O O O Hf Hf O O O O O O Hf O Hf O O O O Hf O O O O O O Hf Hf Hf Hf O O Hf O O O Hf Hf O O O Hf O O O Hf Hf Hf O Hf O O O Hf Hf O O Hf O O O O O Hf O O O O O O Al Al Al O Sr O O Sr O O Al Al Al", "tags": "0100101101011100000011111000011001011101100101010000111000100011111111112112211222121222121121121111222111121211222221222121222221211211121121111111111111111111111", "positions_angstrom": [[6.141, 8.973, 7.56], [8.558, 3.754, 10.986], [9.391, 1.949, 9.32], [10.166, 5.298, 6.514], [0.865, 7.686, 10.112], [6.963, 2.756, 8.672], [8.383, 3.227, 9.454], [1.607, 9.477, 13.195], [1.742, 6.793, 5.742], [4.858, 8.677, 10.56], [8.683, 5.002, 7.12], [8.518, 0.361, 11.332], [7.542, 3.475, 14.012], [3.044, 7.76, 14.954], [5.403, 3.307, 6.714], [3.148, 7.397, 7.918], [1.824, 9.548, 8.243], [3.17, 6.574, 6.514], [3.683, 3.306, 8.692], [4.172, 9.455, 9.309], [6.467, 8.581, 10.673], [6.225, 5.512, 16.18], [8.862, 7.74, 10.916], [3.621, 3.045, 10.351], [4.381, 7.097, 10.528], [0.199, 6.823, 6.264], [8.494, 9.266, 6.836], [4.538, 7.1, 5.785], [6.724, 8.22, 5.264], [4.488, 4.383, 10.876], [0.204, 3.545, 12.62], [7.877, 6.436, 6.898], [0.592, 8.653, 8.83], [2.274, 2.887, 11.246], [10.077, 9.801, 9.313], [9.0, 0.405, 9.802], [10.386, 7.466, 11.392], [7.972, 8.44, 14.358], [7.638, 0.006, 9.074], [7.352, 7.461, 11.428], [1.692, 6.942, 15.318], [3.407, 5.007, 6.765], [8.854, 4.558, 8.693], [10.297, 5.914, 11.905], [5.357, 8.448, 6.203], [8.515, 4.644, 13.394], [4.016, 9.436, 6.545], [4.394, 1.496, 13.216], [8.147, 7.855, 6.054], [7.968, 3.675, 6.434], [6.979, 1.038, 6.727], [7.304, 10.127, 7.547], [3.914, 0.65, 11.953], [5.219, 5.698, 10.229], [7.94, 2.01, 13.36], [4.506, 4.257, 7.681], [0.11, 7.644, 7.666], [5.345, 5.358, 8.594], [8.306, 9.954, 13.829], [3.329, 9.028, 7.993], [9.567, 7.525, 5.286], [6.842, 2.643, 7.062], [6.683, 6.031, 10.928], [4.374, 6.718, 14.899], [4.516, 9.66, 11.8], [8.815, 0.704, 12.892], [6.014, 3.951, 13.819], [1.249, 9.971, 14.691], [7.41, 7.586, 13.058], [9.504, 4.463, 12.118], [0.444, 8.556, 12.482], [2.254, 0.272, 12.266], [10.336, 3.609, 23.734], [1.398, 0.963, 15.97], [1.837, 0.057, 17.81], [10.335, 10.299, 22.208], [5.085, 9.181, 21.921], [6.787, 5.235, 20.035], [5.139, 1.27, 19.633], [5.084, 6.459, 21.722], [5.086, 3.929, 21.912], [6.833, 3.61, 23.731], [3.317, 2.466, 19.736], [8.585, 9.184, 21.916], [6.764, 3.986, 18.23], [6.835, 5.048, 22.202], [10.337, 6.415, 23.674], [10.333, 1.166, 23.685], [10.415, 2.716, 19.785], [1.584, 9.179, 21.917], [10.406, 5.553, 19.943], [3.329, 5.205, 20.088], [1.584, 7.707, 23.305], [1.752, 5.072, 18.184], [3.346, 3.838, 18.359], [8.586, 3.934, 21.919], [9.977, 1.202, 16.058], [4.909, 10.454, 18.054], [9.202, 7.636, 18.098], [3.278, 9.074, 18.131], [5.092, 1.208, 21.724], [8.585, 6.462, 21.719], [3.332, 8.855, 23.736], [6.963, 0.163, 19.986], [3.444, 7.771, 19.733], [3.705, 1.264, 15.866], [5.178, 6.647, 19.563], [1.585, 2.46, 23.31], [8.468, 6.518, 19.586], [5.084, 7.708, 23.308], [1.86, 2.251, 14.264], [6.774, 2.642, 19.748], [10.337, 5.046, 22.202], [3.335, 6.413, 23.677], [1.589, 6.456, 21.719], [10.333, 8.857, 23.732], [3.335, 10.294, 22.207], [0.007, 7.204, 16.55], [6.834, 6.416, 23.676], [6.835, 8.858, 23.734], [8.586, 1.214, 21.724], [1.527, 1.243, 19.487], [1.587, 3.927, 21.915], [6.912, 0.808, 16.436], [3.336, 3.607, 23.732], [3.336, 5.045, 22.202], [8.584, 7.712, 23.304], [5.086, 2.462, 23.306], [3.337, 1.165, 23.677], [8.66, 1.542, 19.741], [1.581, 1.207, 21.727], [9.29, 7.842, 15.11], [3.263, 10.481, 20.043], [6.835, 10.3, 22.209], [10.397, 4.078, 18.218], [10.242, 0.18, 19.979], [6.879, 7.725, 19.7], [8.585, 2.461, 23.311], [8.512, 4.967, 18.29], [1.52, 2.625, 17.681], [6.839, 1.167, 23.684], [5.13, 2.55, 17.785], [5.107, 7.706, 17.741], [1.794, 6.519, 19.597], [2.845, 8.425, 13.484], [6.788, 8.358, 15.506], [3.416, 8.797, 16.127], [10.35, 5.253, 16.478], [1.492, 7.799, 18.049], [4.264, 1.545, 10.627], [5.124, 4.946, 14.929], [8.361, 1.794, 16.284], [5.209, 1.09, 16.714], [7.848, 3.298, 15.594], [7.241, 9.243, 17.855], [4.989, 5.017, 18.298], [3.682, 3.997, 15.181], [1.237, 4.673, 14.549], [10.396, 0.936, 12.88], [8.597, 2.486, 17.926], [1.206, 2.078, 12.513], [5.652, 7.172, 16.139], [3.633, 2.36, 14.497]]}, "structure_after_r2SCAN": {"cell_angstrom": [10.5, 10.5, 29.0], "elements": "O O O O O O Si Si O Si Si O Si Si O O O Si O O O O O Si O Si O O O O O O Si O O Si Si Si O Si O O O O Si O O O Si O O Si Si Si O Si O O O Si O Si O O O Si O O O Si O O O Hf O Hf O O Hf O O O O O Hf Hf O O O O O O Hf O Hf O O O O Hf O O O O O O Hf Hf Hf Hf O O Hf O O O Hf Hf O O O Hf O O O Hf Hf Hf O Hf O O O Hf Hf O O Hf O O O O O Hf O O O O O O Al Al Al O Sr O O Sr O O Al Al Al", "tags": "0100101101011100000011111000011001011101100101010000111000100011111111112112211222121222121121121111222111121211222221222121222221211211121121111111111111111111111", "positions_angstrom": [[6.141, 8.973, 7.56], [8.513, 3.725, 10.992], [9.391, 1.949, 9.32], [10.166, 5.298, 6.514], [0.941, 7.64, 10.057], [6.963, 2.756, 8.672], [8.377, 3.222, 9.446], [1.629, 9.421, 12.906], [1.742, 6.793, 5.742], [4.938, 8.632, 10.489], [8.683, 5.002, 7.12], [8.49, 0.495, 11.315], [7.595, 3.453, 14.009], [3.111, 7.597, 14.394], [5.403, 3.307, 6.714], [3.148, 7.397, 7.918], [1.824, 9.548, 8.243], [3.17, 6.574, 6.514], [3.683, 3.306, 8.692], [4.172, 9.455, 9.309], [6.55, 8.474, 10.45], [6.265, 5.739, 15.661], [8.926, 7.546, 10.667], [3.684, 3.016, 10.307], [4.415, 7.068, 10.53], [0.199, 6.823, 6.264], [8.494, 9.266, 6.836], [4.538, 7.1, 5.785], [6.724, 8.22, 5.264], [4.517, 4.35, 10.88], [0.206, 3.387, 12.507], [7.877, 6.436, 6.898], [0.592, 8.653, 8.83], [2.33, 2.869, 11.169], [10.077, 9.801, 9.313], [9.0, 0.416, 9.789], [10.415, 7.362, 11.284], [7.984, 8.391, 14.145], [7.638, 0.006, 9.074], [7.422, 7.363, 11.226], [1.73, 6.908, 14.854], [3.407, 5.007, 6.765], [8.854, 4.558, 8.693], [10.353, 5.824, 11.871], [5.357, 8.448, 6.203], [8.593, 4.582, 13.405], [4.016, 9.436, 6.545], [4.562, 1.474, 13.014], [8.147, 7.855, 6.054], [7.968, 3.675, 6.434], [6.979, 1.038, 6.727], [7.304, 10.127, 7.547], [4.044, 0.594, 11.796], [5.227, 5.665, 10.215], [8.234, 1.944, 13.622], [4.506, 4.257, 7.681], [0.11, 7.644, 7.666], [5.345, 5.358, 8.594], [8.425, 9.878, 13.67], [3.329, 9.028, 7.993], [9.567, 7.525, 5.286], [6.842, 2.643, 7.062], [6.716, 5.931, 10.852], [4.287, 6.433, 14.212], [4.746, 9.646, 11.737], [8.972, 0.645, 12.85], [6.06, 3.752, 13.643], [1.484, 9.764, 14.473], [7.536, 7.521, 12.834], [9.536, 4.38, 12.088], [0.357, 8.524, 12.344], [2.375, 0.217, 12.04], [10.607, 3.361, 23.275], [1.577, 0.835, 15.675], [2.038, -0.198, 17.412], [10.606, 10.051, 21.75], [5.356, 8.933, 21.463], [7.031, 4.974, 19.596], [5.449, 1.063, 19.171], [5.355, 6.211, 21.264], [5.356, 3.681, 21.454], [7.104, 3.362, 23.273], [3.594, 2.219, 19.17], [8.856, 8.936, 21.457], [7.038, 3.729, 17.726], [7.106, 4.8, 21.744], [10.608, 6.167, 23.215], [10.604, 0.918, 23.227], [10.691, 2.495, 19.41], [1.855, 8.931, 21.458], [10.669, 5.288, 19.502], [3.62, 4.956, 19.61], [1.855, 7.459, 22.847], [2.026, 4.803, 17.713], [3.639, 3.59, 17.748], [8.857, 3.686, 21.461], [10.173, 1.115, 15.527], [5.158, 10.21, 17.646], [9.518, 7.478, 17.833], [3.51, 8.83, 17.827], [5.364, 0.96, 21.266], [8.856, 6.214, 21.261], [3.603, 8.607, 23.277], [7.228, -0.082, 19.551], [3.655, 7.526, 19.396], [3.909, 1.034, 15.567], [5.413, 6.377, 19.123], [1.856, 2.212, 22.852], [8.705, 6.272, 19.176], [5.355, 7.46, 22.85], [2.061, 2.178, 14.037], [7.09, 2.391, 19.241], [10.608, 4.798, 21.744], [3.606, 6.164, 23.219], [1.86, 6.208, 21.261], [10.604, 8.608, 23.274], [3.606, 10.045, 21.749], [0.165, 7.083, 16.197], [7.105, 6.168, 23.218], [7.106, 8.609, 23.276], [8.857, 0.966, 21.266], [1.799, 1.034, 19.06], [1.858, 3.679, 21.457], [7.188, 0.604, 16.098], [3.607, 3.359, 23.274], [3.607, 4.797, 21.744], [8.855, 7.464, 22.846], [5.357, 2.214, 22.848], [3.608, 0.917, 23.218], [8.964, 1.29, 19.282], [1.852, 0.959, 21.269], [9.235, 7.785, 14.988], [3.498, 10.21, 19.592], [7.106, 10.051, 21.751], [10.632, 3.843, 17.812], [10.519, -0.068, 19.534], [7.105, 7.454, 19.264], [8.856, 2.213, 22.852], [8.762, 4.758, 17.838], [1.704, 2.372, 17.242], [7.11, 0.919, 23.226], [5.429, 2.295, 17.33], [5.218, 7.555, 17.428], [2.061, 6.238, 19.145], [2.851, 8.298, 12.962], [6.691, 8.444, 15.118], [3.829, 8.424, 15.597], [10.576, 5.137, 16.1], [1.78, 7.554, 17.616], [4.337, 1.517, 10.482], [5.174, 4.898, 14.64], [8.557, 1.651, 15.84], [5.472, 0.811, 16.306], [7.726, 3.279, 15.638], [7.489, 8.962, 17.453], [5.281, 4.769, 17.797], [3.87, 3.818, 15.246], [1.496, 4.605, 14.222], [10.574, 0.749, 12.694], [9.027, 2.251, 17.493], [1.315, 1.98, 12.355], [5.459, 7.305, 15.656], [3.821, 2.257, 14.336]]}, "run_times": ["melt and quench of 2 cells with the learned potential PET-MAD, 64 runs (163 atoms): 3,071 to 5,896 s each on 4 vCPUs (AMD EPYC, Intel Xeon).", "r²SCAN relaxation, 128 runs (163 atoms): 116 to 960 s each on 16 vCPUs (AMD EPYC, Intel Xeon).", "HSE06 single point, 4 runs (163 atoms): 497 to 855 s each on 16 vCPUs (AMD EPYC, Intel Xeon)."]}